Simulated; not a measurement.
{"formula": "Ca2CoC4", "space_group": "Ibam", "property": "electric field gradients and quadrupole couplings", "method": {"name": "r²SCAN", "program": "dft", "known_error": "In our tests on 74 crystals, none a known magnet or with a U, 83 quadrupole couplings lay typically 10% from the measured ones, but small ones can be far off, and in four salts with nearly degenerate d orbitals Fe's Mössbauer splittings were mostly 1.6 to 3 times too large."}, "notes": ["The gradients are for atoms at rest. Vzz is the tensor's principal value of largest size. A coupling is the size of eQVzz/h, for the isotope's tabulated quadrupole moment Q (Stone, IAEA, INDC(NDS)-0833, 2021). A site's number counts its element's sites in the structure's order.", "The remaining notes are on the crystal's structure and ground state.", "r²SCAN puts the magnetic metals Cr, Fe and Co too low in energy beside many of their compounds, so one that has been made can seem unstable, most of all where that element is among its competing phases.", "r²SCAN can give a metal moments that are too large, or that the real one lacks, and can choose the wrong order."], "caution": "Some of these results are doubtful; see the notes after them.", "values": {"sites": {"Ca": {"Vzz_1e21_V_per_m2": -2.08, "asymmetry": 0.75, "isotope": "43Ca", "quadrupole_coupling_size_MHz": 2.05, "highest_NQR_line_MHz": 0.414}, "Co": {"Vzz_1e21_V_per_m2": 3.6, "asymmetry": 0.98, "isotope": "59Co", "quadrupole_coupling_size_MHz": 36.6, "highest_NQR_line_MHz": 7.02}, "C1": {"Vzz_1e21_V_per_m2": -4.98, "asymmetry": 0.14}, "C2": {"Vzz_1e21_V_per_m2": -4.3, "asymmetry": 0.01}}}, "structure": {"cell": {"a": 7.424, "b": 10.405, "c": 5.027}, "sites": [["Ca", "8j", 0.1691, 0.3566, 0], ["Co", "4a", 0, 0, 0.25], ["C", "8j", 0.1673, 0.0812, 0], ["C", "8j", 0.1727, 0.6302, 0]], "relaxed_in": "r²SCAN", "starting_structure": "a calculated one from the Alexandria database"}, "ground_state": {"method": "r²SCAN", "program": "dft", "energy_above_hull_meV_per_atom": 99, "magnetic_order": "antiferromagnetic"}, "notes_on_the_results": {"notes": ["By Löwdin's projections, Co's d orbitals hold 7.83 electrons, and dxy + dx²−y² − (dxz + dyz)/2 − dz² is +0.34, with z along the axis of Vzz. These counts move charge from anions to cations, so they compare only between sites with like neighbours, and to about 0.03 electron. A positive imbalance makes Vzz more positive, but uneven p orbitals, which aren't counted, often outweigh it.", "At Ca, C1 and C2, a coarser mesh of k-points may change the gradient by up to a quarter, or by 0.04 × 10²¹ V/m² where it is small.", "The gradients are those of the magnetic state, whose order, uneven filling of the orbitals or slight distortion can give a site a gradient or an asymmetry that the structure's symmetry forbids. Where it makes a site's atoms differ, the largest is given. Vzz runs from −2.08 to −1.77 at Ca, from −4.98 to −4.70 at C1 and from −4.30 to −3.93 at C2. An NQR line leaves out the hyperfine field of that order, which would split it.", "Where the asymmetry is near 1, Vzz's sign and axis say little.", "The remaining notes are on the crystal's structure and ground state.", "In its magnetic order, a distortion shifts atoms by up to 0.02 Å, which is averaged out in the structure that is given."]}, "run_times": {"this_property": ["r²SCAN single point with electric field gradients, 2 runs (28 atoms, spin-polarised): 2.3 min (144 k-points) and 4.3 min (300 k-points) on 16 vCPUs (AMD EPYC).", "r²SCAN single point (28 atoms, 288 k-points, spin-polarised): 5.0 min on 16 vCPUs (AMD EPYC).", "Together these used 3.1 vCPU-hours."]}}